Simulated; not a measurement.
{"title": "Diffusion of Ru through β-Ta, as an interstitial", "series": ["Guests in β-Ta, between the sites", "Ru in elemental metals, between the sites"], "method": "Plane-wave PAW DFT in our DFT code, in a neutral periodic cell of the ideal crystal, of fixed size, at 0 K, with no zero-point energy or spin–orbit coupling. The learned potential PET-OMat-S 1.0 proposed starting structures, and gives none of the values. r²SCAN relaxed them with quicker settings: a 2×2×2 k-mesh, a smearing of 0.2 eV, coarser grids, larger cores for a host's late metals, and plane waves that fade out around 390 eV. r²SCAN's energies are single points at those structures, on a 5×5×5 mesh (interpolated from a coarser one) with that cutoff at 450 eV and a search for lower electronic and magnetic states, and are extrapolated from a smearing of 0.1 eV to none. PBEsol, RPBE and optB86b-vdW gave single points on the coarse mesh, with spin only where r²SCAN has moments and with those structures stretched to each one's own lattice, and take r²SCAN's correction for the mesh. Tantalum has 13 valence electrons.", "search": "The potential found 14 forms and tried 68 paths between them. r²SCAN then made 24 relaxations, screened the saddles that could matter by single points, and made 12 climbing-image elastic bands, from bent starts. No saddle's vibrations were calculated. The search lets the guest push out a host atom that stays near, but adds no other defect to the ideal crystal. This is diffusion through the perfect lattice, while in a real film grain boundaries are often much faster.", "definitions": "The migration barrier is the highest saddle of the lowest path found on which the guest can travel without end, over the defect's lowest form. The highest saddle over the guest's own element is the solution energy plus the barrier. The guest comes from hexagonal close-packed Ru. A relaxation volume is by how much the defect would swell the crystal at a fixed shape (which the bulk modulus also assumes), and directions are on the conventional cell's three axes.", "known_errors": "Against measurements, the main method's activation energies, by the lower of both routes, were 24% off on average (0.28 eV, and at worst 56% too low, for Ni in Zr) for 5 fast diffusers in Ti and Zr. Differences between guests in one host were off by 0.26 eV, which is 26% of their mean size, and 6 of the 6 over 0.3 eV had the right sign. That misses our mark for the values. The barrier wasn't checked apart from the other terms. In tests, a final mesh 1.6 times as dense moved 9 barriers by 0.01 eV on average (0.4% of their size, and 0.03 eV at most), and 21 vacancies' formation energies by 0.03 eV on average (1.4% of their size, and 0.13 eV at most). Cells of twice the size moved 14 barriers by 0.09 eV on average (3.0% of their size, and 0.39 eV at most), and 12 vacancies' formation energies by 0.07 eV on average (2.3% of their size, and 0.29 eV at most). VASP in our DFT code's place moved 7 barriers by 0.01 eV on average (0.3% of their size, and 0.02 eV at most), and 4 vacancies' formation energies by 0.01 eV on average (0.3% of their size, and 0.02 eV at most). The search can miss a lower path or form. Of 53 routes that a test searched again, twice as hard and with other potentials, 4 ended with a saddle or a resting form over 0.1 eV lower, and 2 with one that much higher, by up to 23% of the barrier. ", "host": {"name": "β-Ta", "structure": "σ type (the β phase)", "space_group": "P4_2/mnm (136)", "r²SCAN lattice constants, Å": [10.209, 10.209, 5.304], "r²SCAN bulk modulus, GPa": 203, "supercell": "120 sites, at least 14.44 Å from their images"}, "values": {"migration barrier, eV": {"r²SCAN": 1.35, "PBEsol": 1.27, "RPBE": 1.19, "optB86b-vdW": 1.22}, "solution energy, eV": {"r²SCAN": 2.0, "PBEsol": 2.13, "RPBE": 2.01, "optB86b-vdW": 2.04}, "highest saddle over the guest's own element, eV": {"r²SCAN": 3.36, "PBEsol": 3.41, "RPBE": 3.2, "optB86b-vdW": 3.26}, "highest saddle over the guest on a host's site, eV": {"r²SCAN": 4.44, "PBEsol": 4.36, "RPBE": 4.18, "optB86b-vdW": 4.21}, "directions": "That barrier is for travel along [0 0 1] or any equivalent.", "migration barrier in all three dimensions, eV": {"r²SCAN": 1.38, "PBEsol": 1.35, "RPBE": 1.23, "optB86b-vdW": 1.3}, "agreement": "r²SCAN, PBEsol, RPBE and optB86b-vdW put the migration barrier from 1.19 to 1.35 eV, a spread of 12% of r²SCAN's value."}, "rates": {"about": "Each is log₁₀ of a rate in s⁻¹, as ν exp(−E/kT) with that functional's energy. ν is 1.5 THz, the frequency in a sine-shaped well of the limiting hop's r²SCAN height, length and mass. That leaves out the entropy and the number of equivalent hops, which can add two or more decades, and an error of 0.1 eV is 0.75 decades at 400 °C.", "one interstitial's passages over the highest saddle": {"100 °C": {"r²SCAN": -6.1, "PBEsol": -5.0, "RPBE": -3.9, "optB86b-vdW": -4.3}, "400 °C": {"r²SCAN": 2.0, "PBEsol": 2.6, "RPBE": 3.3, "optB86b-vdW": 3.1}, "800 °C": {"r²SCAN": 5.8, "PBEsol": 6.2, "RPBE": 6.6, "optB86b-vdW": 6.5}}}, "the lowest form, in r²SCAN": {"form": "The guest lies off the sites, 1.85 Å from the nearest.", "guest's nearest atoms' distances, Å": {"Ta": [2.4, 2.4, 2.41, 2.41, 2.93, 2.94, 3.09, 3.1]}, "guest's moment, μB": 0.0, "relaxation volume, Å³": 17.6, "atoms around the guest (x y z from it, Å)": "Ta 0.07 -2.40 0.00; Ta -2.40 0.07 0.00; Ta 1.33 1.34 1.49; Ta 1.33 1.34 -1.50; Ta -0.93 -0.93 -2.62; Ta -0.93 -0.93 2.63; Ta 2.83 -1.26 0.00; Ta -1.26 2.83 0.00; Ta 1.69 -1.57 -2.59; Ta 1.69 -1.57 2.60; Ta -1.57 1.70 -2.59; Ta -1.57 1.70 2.60"}, "the highest saddle, in r²SCAN": {"on a hop in which": "the guest moves 3.41 Å, an atom of Ta moves 2.6 Å and an atom of Ta moves 1.84 Å", "guest's nearest atoms' distances, Å": {"Ta": [2.38, 2.39, 2.45, 2.59, 2.63, 2.88]}, "guest's Bader charge, e": -1.56, "guest's Bader volume, Å³": 19.7, "guest's moment, μB": 0.0, "relaxation volume, Å³": 20.8, "atoms around the guest (x y z from it, Å)": "Ta -1.26 0.45 1.97; Ta 2.28 -0.71 -0.05; Ta -0.73 1.49 -1.80; Ta -1.37 -1.41 -1.69; Ta -0.15 -2.32 1.25; Ta 1.16 2.32 1.26; Ta 1.74 -0.56 2.56; Ta 1.67 -0.60 -2.71; Ta 2.22 1.94 -1.39; Ta -2.80 -1.67 1.14"}, "path": {"about": "Energies here are r²SCAN's with the quicker settings, over form A, which is the lowest with the final ones. These hops can be repeated without end, and each round advances the guest by 5.3 Å along [0 0 1] on average.", "forms": {"A": {"energy, eV": 0.0, "form": "The guest lies off the sites, 1.85 Å from the nearest."}, "B": {"energy, eV": 0.79, "form": "The guest is on a site of Ta, 0.23 Å from its centre. Empty or shared sites: Ta (3.1 Å from the guest), Ta (3.1 Å from the guest). An atom of Ta (2.7 Å from the guest) lies off the sites, 2.49 Å from an atom of Ta. An atom of Ta (2.7 Å from the guest) lies off the sites, 2.48 Å from an atom of Ta. An atom of Ta (4.0 Å from the guest) lies off the sites, 2.45 Å from an atom of Ta."}}, "hops": [{"from": "A", "to": "B", "in which": "the guest moves 3.41 Å, an atom of Ta moves 2.6 Å and an atom of Ta moves 1.84 Å", "top, eV": 1.35}, {"from": "B", "to": "A", "in which": "the guest moves 3.41 Å, an atom of Ta moves 2.6 Å and an atom of Ta moves 1.84 Å", "top, eV": 1.35}]}, "run_times": ["r²SCAN relaxation of the perfect supercell, in our DFT code (120 atoms): 214 s on 16 vCPUs (AMD EPYC).", "r²SCAN single points at the full cutoff, on the fine mesh with a search for lower electronic states, and on the coarse mesh, in our DFT code, 7 runs (120 to 121 atoms): 1,021 to 1,374 s each on 16 vCPUs (AMD EPYC).", "single points in PBEsol, RPBE, optB86b-vdW, in our DFT code, 2 runs (120 to 121 atoms): 202 to 2,659 s each on 8 vCPUs (AMD EPYC, Intel Xeon).", "relaxations of a reference crystal or molecule in each functional, in our DFT code, 6 runs (1 to 30 atoms): 5 to 105 s each on 8 vCPUs (AMD EPYC).", "a search for forms and paths with the learned potential PET-OMat-S 1.0, which only proposes structures (121 atoms): 1,831 s on 8 vCPUs (AMD EPYC).", "a stretch of the search for the lowest path, which is many r²SCAN relaxations and elastic bands, in our DFT code, 8 runs (121 atoms): 1,275 to 5,848 s each on 16 vCPUs (AMD EPYC, Intel Xeon)."]}